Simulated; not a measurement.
{"formula": "YbAl2Si2", "space_group": "P-3m1", "property": "electric field gradients and quadrupole couplings", "method": {"name": "r²SCAN", "program": "dft", "known_error": "In our tests on 74 crystals, 83 quadrupole couplings of various elements lay typically 10% from the measured ones, and within 25% four times in five, though small ones can be far off."}, "notes": ["The gradients are for atoms at rest. Vzz is the tensor's principal value of largest size. A coupling is the size of eQVzz/h, for the isotope's tabulated quadrupole moment Q (Stone, IAEA, INDC(NDS)-0833, 2021).", "Spin–orbit coupling is left out, which can move the gradients at and beside Yb. In our tests it moved some heavy elements' by next to nothing, and Bi's in Bi₂Se₃ by over half.", "The remaining notes are on the crystal's structure and ground state.", "r²SCAN binds trivalent Yb too weakly, by about 0.6 eV for each Yb atom beyond its usual error, and divalent YbCl₂ by 0.4, in our tests against measurement. It also puts Yb's filled 4f levels too high, which narrows the gap of a compound of divalent Yb or closes it."], "caution": "Some of these results are doubtful; see the notes after them.", "values": {"sites": {"Yb": {"Vzz_1e21_V_per_m2": null}, "Al": {"Vzz_1e21_V_per_m2": 0.05, "asymmetry": 0.0, "Vzz_axis": "along c (towards a neighbouring Si)", "isotope": "27Al", "quadrupole_coupling_size_MHz": 0.183, "highest_NQR_line_MHz": 0.055}, "Si": {"Vzz_1e21_V_per_m2": -0.03}}}, "structure": {"cell": {"a": 4.14, "c": 6.768}, "sites": [["Yb", "1a", 0, 0, 0], ["Al", "2d", "1/3", "2/3", 0.3641], ["Si", "2d", "1/3", "2/3", 0.7431]], "relaxed_in": "r²SCAN", "starting_structure": "a calculated one from the Materials Project"}, "ground_state": {"method": "r²SCAN", "program": "dft", "energy_above_hull_meV_per_atom": 0, "magnetic_order": "none"}, "notes_on_the_results": {"notes": ["In 10²¹ V/m², Vzz comes out as +1.32 (asymmetry 0.00) at Yb. That isn't given as a value, since the f shell may be partly filled, and this calculation can't be relied on for which of its orbitals are filled.", "By Löwdin's projections, Al's p orbital along the axis of Vzz holds 0.65 electrons, and the two across it 0.62 each on average. These counts move charge from anions to cations, so they compare only between sites with like neighbours, and to about 0.03 electron. In our tests an imbalance of under 0.2 electron followed the gradient poorly.", "At Si, a coarser mesh of k-points may change the gradient by up to a quarter, or by 0.04 × 10²¹ V/m² where it is small.", "At Si the asymmetry comes out as 0.00. Only Vzz is given as a value, and it shows only that the gradient is near zero, since in a metal so small a one may be mostly the k-mesh's noise.", "The remaining notes are on the crystal's structure and ground state.", "Spin–orbit coupling takes the ground state's density of states at the Fermi level from 0.39 to 1.83 per eV per atom. So large a change may come from a sharp peak, and is then unreliable."]}, "run_times": {"this_property": ["r²SCAN single point with electric field gradients (5 atoms, 4,356 k-points): 11 s on 16 vCPUs (AMD EPYC).", "r²SCAN single point with electric field gradients (5 atoms, 2,250 k-points): 15 s on 4 vCPUs (AMD EPYC).", "r²SCAN single point (5 atoms, 1,125 k-points): 15 s on 4 vCPUs (AMD EPYC).", "Together these used 4.9 vCPU-minutes."]}}